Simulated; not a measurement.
{"formula": "V2W3Mo2", "space_group": "C2/m", "property": "Bader charges", "method": {"name": "r²SCAN, with Bader's analysis of the density", "program": "our DFT code", "known_error": "In our tests on over 100 crystals, our DFT code's and VASP's mean charges of an element differed by 0.01 e in the median, and by about 0.3 e at most, in perchlorates, where our DFT code's match a calculation with all the electrons."}, "notes": ["Sites are numbered by element in the order of the structure's list, and are given only where an element's atoms differ by 0.05 e or more.", "A Bader charge is not an oxidation state: in a salt it's usually smaller, and in an alloy it also counts how the atoms share the space.", "Our own script averages the atoms' charges, and gives any maximum of the density on a bond between two like atoms of a non-metal or metalloid to those atoms.", "Electrons between the atoms, as in an electride, count as an atom's unless the density has a maximum there.", "The values leave out spin–orbit coupling."], "values": {"mean_charges_e": {"V": 0.66, "W": -0.25, "Mo": -0.29}, "charges_of_unlike_sites_e": {"W1": -0.11, "W2": -0.32}, "mean_basin_volumes_Å3": {"V": 11.1, "W": 16.8, "Mo": 16.4}}, "structure": {"cell": {"a": 9.876, "b": 3.114, "c": 6.916, "beta": 97.73}, "sites": [["V", "4i", 0.1424, 0, 0.4307], ["W", "2a", 0, 0, 0], ["W", "4i", 0.2845, 0, 0.8512], ["Mo", "4i", 0.4289, 0, 0.2908]], "relaxed_in": "r²SCAN", "starting_structure": "a calculated one from the Alexandria database"}, "ground_state": {"method": "r²SCAN", "program": "our DFT code", "energy_above_hull_meV_per_atom": 17, "magnetic_order": "none"}, "run_times": {"this_property": ["Our DFT code, r²SCAN single point with Bader charges (7 atoms, 960 k-points): 16 s on 16 vCPUs (AMD EPYC)."]}}